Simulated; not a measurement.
{"formula": "Pt2RhGa", "space_group": "P4/mmm", "property": "electric field gradients and quadrupole couplings", "method": {"name": "r²SCAN", "program": "dft", "known_error": "These runs use's own PAW data, which differ from the ground state's."}, "notes": ["The gradients are for atoms at rest. Vzz is the tensor's principal value of largest size. A coupling is the size of eQVzz/h, for the isotope's tabulated quadrupole moment Q (Stone, IAEA, INDC(NDS)-0833, 2021).", "Spin–orbit coupling is left out, which can move the gradients at and beside Pt. In our tests it moved some heavy elements' by next to nothing, and Bi's in Bi₂Se₃ by over half.", "We haven't compared a gradient at Pt with measurement, so the known error doesn't cover it."], "caution": "Some of these results are doubtful; see the notes after them.", "structure": {"cell": {"a": 3.833, "c": 3.96}, "sites": [["Pt", "2e", 0, 0.5, 0.5], ["Rh", "1a", 0, 0, 0], ["Ga", "1c", 0.5, 0.5, 0]], "relaxed_in": "r²SCAN", "starting_structure": "a calculated one from the Alexandria database"}, "values": {"sites": {"Pt": {"Vzz_1e21_V_per_m2": -11.1, "asymmetry": 0.21, "Vzz_axis": "at right angles to c"}, "Rh": {"Vzz_1e21_V_per_m2": -4.88, "asymmetry": 0.0}, "Ga": {"Vzz_1e21_V_per_m2": 1.09, "asymmetry": 0.0, "isotope": "69Ga", "quadrupole_coupling_size_MHz": 4.52, "highest_NQR_line_MHz": 2.26}}}, "ground_state": {"method": "r²SCAN", "program": "dft", "energy_above_hull_meV_per_atom": 27, "magnetic_order": "none"}, "notes_on_the_results": {"notes": ["By Löwdin's projections in the DFT code, Pt's d orbitals hold 8.90 electrons, and dxy + dx²−y² − (dxz + dyz)/2 − dz² is +0.05, with z along the axis of Vzz. These counts move charge from anions to cations, so they compare only between sites with like neighbours, and to about 0.03 electron. A positive imbalance makes Vzz more positive, but uneven p orbitals, which aren't counted, often outweigh it.", "The gradient at Pt is what is left of large parts that cancel.", "At Rh and Ga, a coarser mesh of k-points may change the gradient by up to a quarter, or by 0.04 × 10²¹ V/m² where it is small.", "The remaining notes are on the crystal's structure and ground state.", "Another structure of this formula, one from Alexandria in space group Fmmm, lies 23 meV per atom below the crystal."]}, "run_times": {"this_property": ["r²SCAN single point with electric field gradients (4 atoms, 16,758 k-points): 79 s on 4 vCPUs (Intel Xeon).", "r²SCAN single point with electric field gradients on a coarser k-mesh as a check (4 atoms, 6,656 k-points): 42 s on 4 vCPUs (Intel Xeon).", "r²SCAN single point (4 atoms, 3,456 k-points): 19 s on 4 vCPUs (AMD EPYC).", "Together these used 9.3 vCPU-minutes."]}}